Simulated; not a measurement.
{"formula": "Ca2Ir3Sn5", "space_group": "Cmc2_1", "property": "plasma frequency and Fermi velocity", "method": {"name": "r²SCAN", "program": "The DFT code and BoltzTraP2 26.3.1", "known_error": "In our tests on 28 metals, its plasma frequencies missed the measured ones by 13% in the median and were mostly too high, most of all in the magnets Fe and FeSn, at 1.7 and 2.6 times the measured."}, "notes": ["BoltzTraP2 interpolated the bands from 651 irreducible k-points. The sums over the Fermi surface are at 300 K, without spin–orbit coupling. The plasma frequency is Drude's, unscreened. All electrons are taken to have one mean free path λ, which isn't calculated. Correlations that make electrons heavier are left out."], "values": {"plasma_frequency_eV": 3.44, "rms_fermi_velocity_1e5_m_per_s": 4.32, "resistivity_times_mean_free_path_1e-16_ohm_m2": 19.4, "lowest_plasma_frequency_eV": 2.15, "highest_plasma_frequency_eV": 4.94, "resistivity_times_mean_free_path_along_best_axis_1e-16_ohm_m2": 9.76, "resistivity_times_mean_free_path_along_worst_axis_1e-16_ohm_m2": 53.2}, "structure": {"cell": {"a": 4.438, "b": 26.488, "c": 7.245}, "sites": [["Ca", "4a", 0, 0.0218, 0], ["Ca", "4a", 0, 0.3261, 0.03], ["Ir", "4a", 0, 0.1056, 0.7474], ["Ir", "4a", 0, 0.2762, 0.5343], ["Ir", "4a", 0, 0.4492, 0.7848], ["Sn", "4a", 0, 0.0982, 0.3729], ["Sn", "4a", 0, 0.2054, 0.8208], ["Sn", "4a", 0, 0.2092, 0.2458], ["Sn", "4a", 0, 0.379, 0.4965], ["Sn", "4a", 0, 0.4521, 0.1664]], "relaxed_in": "r²SCAN", "starting_structure": "a calculated one from the Alexandria database"}, "ground_state": {"method": "r²SCAN", "program": "dft", "energy_above_hull_meV_per_atom": 35, "magnetic_order": "none"}, "notes_on_the_results": {"notes": ["The plasma frequency is 4.94 eV along a, 2.54 along c and 2.15 along b, with a root mean square of 3.44. On their own k-mesh, these sums have 0.52 states per eV and atom at the Fermi level.", "The resistivity times λ is 9.76 × 10⁻¹⁶ Ω m² along a, 29.8 along c and 53.2 along b, with a harmonic mean of 19.4."]}, "run_times": {"this_property": ["r²SCAN single point with band energies, 7 runs (20 atoms, 120 k-points): from 56 s (bands at 62 k-points) to 4.6 min (bands at 320 k-points) on 16 vCPUs, summing to 21 min.", "BoltzTraP2, band interpolation and Boltzmann transport, 4 runs (20 atoms): from 3 s (11 bands, 62 irreducible k-points) to 7 s (12 bands, 651 irreducible k-points) on 4 vCPUs (AMD EPYC), summing to 18 s.", "Together these used 5.5 vCPU-hours."]}}